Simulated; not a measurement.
{"formula": "As2SeS2", "space_group": "P2_1/c", "property": "surface energy and band edges", "of": {"face": "(1 0 1)", "termination": "AsSeS, with As2S2 at 0.32 Å beneath it as cut"}, "method": {"name": "r²SCAN+rVV10 on a slab, with HSE06 for the band edges that are marked so", "program": "dft", "known_error": "In our tests on ten faces, ionisation energies were on average 0.4 eV off in HSE06 and 0.8 in r²SCAN, and up to 1.1 and 1.7 too low (MgO), and seven faces' affinities 0.3 and 0.4 eV off on average, and up to 0.9 and 1.2; the surface energy is untested."}, "notes": ["Layers, chains or molecules can stay where the learned potential left them, with forces under the limit, so the outer atoms' moves are unsure.", "The cut breaks 1.5 As–S (2.26 Å) and 1.5 As–Se (2.45 Å) bonds per nm², for the two new faces together.", "The slab is bare and stoichiometric. A learned potential (PET-OMat) chose its cut and starting positions, from which r²SCAN+rVV10 relaxed it, with its middle held. A reconstruction may have been missed.", "The remaining notes are on the crystal's structure and ground state.", "The gap in r²SCAN+rVV10 is typically 20 to 30% too narrow, by our tests."], "caution": "Some of these results are doubtful; see the notes after them.", "structure": {"cell": {"a": 4.483, "b": 9.458, "c": 11.921, "beta": 107.48}, "sites": [["As", "4e", 0.053, 0.1288, 0.2785], ["As", "4e", 0.2881, 0.673, 0.9833], ["Se", "4e", 0.1802, 0.0825, 0.6633], ["S", "4e", 0.0602, 0.7044, 0.5987], ["S", "4e", 0.3688, 0.6313, 0.3831]], "relaxed_in": "r²SCAN+rVV10", "starting_structure": "a calculated one from the Alexandria database", "slab": {"atoms": 100, "thickness_A": 18.3, "surface_cell": {"a": 9.46, "b": 13.94, "gamma": 90.0}}}, "values": {"surface_energy_J_per_m2": 0.34, "ionisation_energy_eV": 5.88, "electron_affinity_eV": 4.65, "ionisation_energy_hse06_eV": 6.21, "electron_affinity_hse06_eV": 4.42, "gap_at_face_eV": 1.23, "tensile_surface_stress_averaged_over_directions_N_per_m": 0.5, "outer_atoms_move_out_from_slab_middle_A": {"Se": -0.26, "As": 0.31, "S": 1.13}}, "ground_state": {"method": "r²SCAN+rVV10", "program": "dft", "energy_above_hull_meV_per_atom": 20, "magnetic_order": "none"}, "notes_on_the_results": {"notes": ["Relaxing forms new As–Se bonds of 2.42 Å in place of severed ones.", "It moves S atoms by up to 1.9 Å, so the values are of a face that has rearranged, and may no longer end as it was cut.", "Another cut of this face gives 0.41 J/m².", "The remaining notes are on the crystal's structure and ground state.", "The crystal lies 20 meV per atom above another structure of this formula, one from our own calculations in space group P2_1/c too but with its atoms arranged differently."]}, "run_times": {"this_property": ["The learned potential PET-OMat, first guess at the structure, which DFT may not use (20 atoms): 10 s on 4 vCPUs (Intel Xeon).", "The learned potential PET-OMat, screening and relaxations of candidate slabs, 3 runs (at most 128 atoms): from 2.6 min (1 face) to 5.4 min (14 faces) on 16 vCPUs, summing to 11 min.", "r²SCAN+rVV10 relaxation in a fixed cell, 10 runs (4 k-points, cell with vacuum): from 52 s (60 atoms, 6 steps) to 8.1 min (100 atoms, 11 steps) on 16 vCPUs, summing to 34 min.", "r²SCAN+rVV10 single point, 3 runs: from 16 s (20 atoms, 28 k-points) to 66 s (60 atoms, 6 k-points, cell with vacuum) on 4 vCPUs, summing to 1.7 min.", "r²SCAN+rVV10 single point, 15 runs: from 9 s (20 atoms, 42 k-points) to 1.8 min (100 atoms, 6 k-points, cell with vacuum) on 16 vCPUs (AMD EPYC), summing to 12 min.", "r²SCAN+rVV10 single point with band energies, 6 runs: from 9 s (20 atoms, 45 k-points, bands at 1 k-point) to 3.7 min (100 atoms, 6 k-points, bands at 12 k-points, cell with vacuum) on 16 vCPUs (AMD EPYC), summing to 13 min.", "r²SCAN+rVV10 single point with band energies (20 atoms, 20 k-points, bands at 1 k-point): 15 s on 4 vCPUs (AMD EPYC).", "HSE06 single point with band energies (20 atoms, 45 k-points, bands at 2 k-points): 35 s on 32 vCPUs (AMD EPYC).", "HSE06 single point, 5 runs (60 atoms, cell with vacuum): from 42 min (2 k-points) to 4.0 h (4 k-points) on 32 vCPUs (AMD EPYC), summing to 10 h.", "Together these used 347 vCPU-hours.", "These runs were for 5 cuts of its faces together."]}}